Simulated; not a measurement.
{"formula": "Ba2Pt7Zn12", "space_group": "P-6", "property": "plasma frequency and Fermi velocity", "method": {"name": "r²SCAN", "program": "The DFT code and BoltzTraP2 26.3.1", "known_error": "In our tests on 28 metals, its plasma frequencies missed the measured ones by 13% in the median and were mostly too high, most of all in the magnets Fe and FeSn, at 1.7 and 2.6 times the measured."}, "notes": ["BoltzTraP2 interpolated the bands from 1232 irreducible k-points. The sums over the Fermi surface are at 300 K, without spin–orbit coupling. The plasma frequency is Drude's, unscreened. All electrons are taken to have one mean free path λ, which isn't calculated. Correlations that make electrons heavier are left out."], "structure": {"cell": {"a": 10.023, "c": 4.231}, "sites": [["Ba", "1a", 0, 0, 0], ["Ba", "1d", "1/3", "2/3", 0.5], ["Pt", "1e", "2/3", "1/3", 0], ["Pt", "3j", 0.0156, 0.4451, 0], ["Pt", "3k", 0.2595, 0.2527, 0.5], ["Zn", "3j", 0.1502, 0.7613, 0], ["Zn", "3j", 0.384, 0.2232, 0], ["Zn", "3k", 0.0136, 0.2846, 0.5], ["Zn", "3k", 0.5615, 0.4186, 0.5]], "relaxed_in": "r²SCAN", "starting_structure": "a calculated one from the Alexandria database"}, "values": {"plasma_frequency_eV": 3.87, "rms_fermi_velocity_1e5_m_per_s": 5.57, "resistivity_times_mean_free_path_1e-16_ohm_m2": 20.4, "lowest_plasma_frequency_eV": 2.56, "highest_plasma_frequency_eV": 5.65, "resistivity_times_mean_free_path_along_best_axis_1e-16_ohm_m2": 10.4, "resistivity_times_mean_free_path_along_worst_axis_1e-16_ohm_m2": 39.6}, "ground_state": {"method": "r²SCAN", "program": "dft", "energy_above_hull_meV_per_atom": 34, "magnetic_order": "none"}, "notes_on_the_results": {"notes": ["The plasma frequency is 2.56 eV in the ab plane and 5.65 along c, with a root mean square of 3.87. On their own k-mesh, these sums have 0.32 states per eV and atom at the Fermi level.", "The resistivity times λ is 39.6 × 10⁻¹⁶ Ω m² in the ab plane and 10.4 along c, with a harmonic mean of 20.4."]}, "run_times": {"this_property": ["r²SCAN single point with band energies, 10 runs (21 atoms, 144 k-points): from 20 s (bands at 30 k-points) to 4.5 min (bands at 320 k-points) on 16 vCPUs, summing to 22 min.", "BoltzTraP2, band interpolation and Boltzmann transport, 5 runs (21 atoms, 9 bands): from 4 s (30 irreducible k-points) to 11 s (1,232 irreducible k-points) on 4 vCPUs (AMD EPYC), summing to 28 s.", "Together these used 6.0 vCPU-hours."]}}